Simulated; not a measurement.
{"formula": "Cs2Hg3Ge2S8", "space_group": "P-1", "property": "Seebeck coefficient against doping and temperature", "of": {"carriers": "electrons"}, "method": {"name": "Boltzmann equation at a constant relaxation time, on HSE06's bands with spin–orbit coupling, as our own script fitted them to its levels and r²SCAN's", "program": "The DFT code and BoltzTraP2 26.3.1", "known_error": "In our only tests with gaps over 1 eV in r²SCAN, on three oxides and TiCoSb, whose gaps reach 2.2 eV, it fell short of all 14 measured coefficients, typically by a third. Our checks add no k-points between the lines that a note describes, so a value can occasionally be off by several times what they show, above all where many bands cross near an edge, as in a supercell."}, "notes": ["Each mass is that of one parabolic band with as many electrons and the same conductivity or Seebeck coefficient.", "The values without an axis are for grains of all orientations side by side. In so low a symmetry the axes are the conductivity's principal ones, which are found anew at each doping and temperature.", "While one sign of carrier conducts, the coefficient depends on how the relaxation time changes with energy, and not on its length. The second set of values has scattering in proportion to the density of states, which in doped crystals missed measurements by more, nearly always falling short, and sometimes had the wrong sign.", "Doping only moves the Fermi level in the static crystal's bands, which is crude at 10²¹ per cm³. Phonon drag and polarons are left out, and whether the crystal can be so doped or so heated isn't calculated.", "The remaining notes are on the crystal's structure and ground state.", "The gap in r²SCAN+rVV10 is typically 20 to 30% too narrow, by our tests."], "values": {"net_doping_per_cm3": [1e+18, 1e+19, 1e+20, 1e+21], "seebeck_coefficient_microvolt_per_K": {"300 K": [-363, -177, -54, -29], "600 K": [-461, -268, -115, -53], "900 K": [-534, -339, -172, -74]}, "seebeck_coefficient_with_scattering_by_density_of_states_microvolt_per_K": {"300 K": [-314, -133, -24, 0], "600 K": [-400, -208, -47, 18], "900 K": [-454, -259, -80, 28]}, "seebeck_coefficient_by_axis_microvolt_per_K": {"best conducting": {"300 K": [-363, -177, -56, -33], "600 K": [-465, -272, -127, -57], "900 K": [-547, -353, -190, -76]}, "second": {"300 K": [-363, -177, -54, -17], "600 K": [-457, -264, -103, -43], "900 K": [-520, -324, -151, -67]}, "third": {"300 K": [-364, -178, -51, -20], "600 K": [-456, -262, -100, -47], "900 K": [-518, -323, -150, -72]}}, "conductivity_over_relaxation_time_1e18_per_ohm_m_s": {"300 K": [0.079, 0.77, 6.7, 35], "600 K": [0.072, 0.71, 6.2, 32], "900 K": [0.062, 0.61, 5.3, 29]}, "conductivity_over_relaxation_time_by_axis_1e18_per_ohm_m_s": {"best conducting": {"300 K": [0.12, 1.1, 9.9, 75], "600 K": [0.11, 1.1, 9.4, 67], "900 K": [0.096, 0.94, 8.6, 58]}, "second": {"300 K": [0.072, 0.71, 6.2, 18], "600 K": [0.066, 0.65, 5.5, 18], "900 K": [0.054, 0.53, 4.5, 18]}, "third": {"300 K": [0.048, 0.47, 4.1, 11], "600 K": [0.044, 0.43, 3.6, 11], "900 K": [0.036, 0.35, 2.9, 11]}}, "fermi_level_above_the_conduction_band_bottom_eV": {"300 K": [-0.04, 0.03, 0.19, 0.47], "600 K": [-0.15, -0.02, 0.17, 0.46], "900 K": [-0.28, -0.1, 0.12, 0.43]}, "conductivity_mass_in_electron_masses": {"300 K": [0.36, 0.37, 0.42, 0.82], "600 K": [0.39, 0.4, 0.46, 0.87], "900 K": [0.45, 0.46, 0.53, 0.97]}, "seebeck_mass_in_electron_masses": {"300 K": [0.36, 0.37, 0.4, 0.96], "600 K": [0.39, 0.39, 0.46, 0.9], "900 K": [0.46, 0.46, 0.54, 0.85]}, "highest_power_factor_over_relaxation_time_1e10_W_per_m_K2_s": {"300 K": 4.6, "600 K": 12, "900 K": 20}, "doping_at_that_power_factor_per_cm3": {"300 K": 5e+20, "600 K": 5e+20, "900 K": 4e+20}, "seebeck_coefficient_at_that_power_factor_microvolt_per_K": {"300 K": -47, "600 K": -76, "900 K": -107}, "with_a_coefficient_of_at_least_100_microvolt_per_K": {"highest_power_factor_over_relaxation_time_1e10_W_per_m_K2_s": {"300 K": 2.6, "600 K": 8.6}, "doping_at_that_power_factor_per_cm3": {"300 K": 2e+19, "600 K": 1e+20}, "seebeck_coefficient_at_that_power_factor_microvolt_per_K": {"300 K": -130, "600 K": -101}}, "gap_of_these_bands_eV": 2.98}, "structure": {"cell": {"a": 6.601, "b": 7.812, "c": 9.03, "alpha": 107.9, "beta": 91.8, "gamma": 108.33}, "sites": [["Cs", "2i", 0.3938, 0.5414, 0.7546], ["Hg", "1a", 0, 0, 0], ["Hg", "2i", 0.1929, 0.9265, 0.6171], ["Ge", "2i", 0.2335, 0.8355, 0.2357], ["S", "2i", -0.0007, 0.7037, 0.0122], ["S", "2i", 0.1663, 0.647, 0.3815], ["S", "2i", 0.2159, 0.1187, 0.3722], ["S", "2i", 0.4487, 0.1372, 0.8488]], "relaxed_in": "r²SCAN+rVV10", "starting_structure": "a calculated one from the Materials Cloud three-dimensional crystals database, as copied in the data set Massive Atomic Diversity"}, "ground_state": {"method": "r²SCAN+rVV10", "program": "dft", "energy_above_hull_meV_per_atom": 0, "magnetic_order": "none"}, "notes_on_the_results": {"notes": ["The bands are r²SCAN's, corrected by a fit to HSE06's own levels at 37 k-points. Near the edges the fit misses a point that is left out of it by about 6 meV, on average.", "The bands have a gap of 2.98 eV, against a gap of 2.32 eV in r²SCAN with spin–orbit coupling.", "Within 0.3 eV of their bottom, the conduction bands have minima at Γ (one valley).", "The sums count the calculated bands' states within 1.2 eV of the band edges, with BoltzTraP2's limit on the Fermi function's argument (fd._FD_XMAX) set to 60. For the second set, our script finds the mean squared velocity at each energy in bins of 0.005 meV, on up to eight randomly shifted k-meshes.", "BoltzTraP2 interpolated the bands from 1,563 k-points that symmetry leaves distinct, and misses further points near the edges by about 1 meV. The crystal's lattice planes lie up to 8.5 Å apart, so each k-point near a band edge was put on a line of 16 across the zone, at right angles to those planes. As a check, the sums were repeated with lines of half as many, and with a Fourier series that is smoother from one line to the next, each time with other random shifts. That changes the given tables of Seebeck coefficients and conductivities by 2% or less, with a coefficient's size taken as at least 86 μV/K and at most 500.", "The highest power factor is sought among the dopings of 10¹⁷ to 10²¹ per cm³ that give the coefficient the carriers' own sign, and leave the Fermi level within 0.5 eV of the gap. At 300 and 600 K its coefficient is under 100 μV/K in size, so the carriers' own conduction of heat would leave a poor thermoelectric."]}, "run_times": {"this_property": ["r²SCAN single point (15 atoms, 24 k-points): 10 s on 4 vCPUs (AMD EPYC).", "r²SCAN single point (15 atoms, 100 k-points): 13 s on 16 vCPUs (AMD EPYC).", "r²SCAN single point with band energies (15 atoms, 24 k-points, bands at 113 k-points): 16 s on 16 vCPUs (AMD EPYC).", "r²SCAN single point with band energies (15 atoms, 24 k-points, bands at 7 k-points): 12 s on 4 vCPUs (AMD EPYC).", "r²SCAN+SOC single point with band energies, 7 runs (15 atoms, 24 k-points): from 16 s (bands at 7 k-points) to 71 s (bands at 92 k-points) on 16 vCPUs (AMD EPYC), summing to 4.7 min.", "Gaussian-process model of a hybrid's correction to the bands, 3 runs: 2 s each on 4 vCPUs, summing to 6 s.", "HSE06+SOC single point with band energies, 3 runs (15 atoms, 12 k-points, light settings): from 44 s to 78 s (both of those: bands at 9 k-points) on 32 vCPUs (AMD EPYC), summing to 3.0 min.", "r²SCAN+SOC single point with band energies, 14 runs (15 atoms, 24 k-points): from 61 s to 2.8 min (both of those: bands at 93 k-points) on 16 vCPUs (Intel Xeon), summing to 22 min.", "BoltzTraP2, band interpolation and Boltzmann transport, 3 runs (15 atoms, 14 bands): from 27 s (783 irreducible k-points) to 37 s (1,563 irreducible k-points) on 4 vCPUs (AMD EPYC), summing to 93 s.", "BoltzTraP2, band interpolation and search for valleys (15 atoms, 14 bands, 268 irreducible k-points): 5 s on 4 vCPUs (AMD EPYC).", "Together these used 9.0 vCPU-hours."]}}